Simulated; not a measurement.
{"formula": "La3ONS2", "space_group": "C2/m", "property": "point defect", "of": {"defect": "N on S's site", "site": ["S", "4i", 0.2108, 0, 0.1552]}, "method": {"name": "HSE06 supercell at one k-point, with the atoms held where r²SCAN left them after a search in PBEsol, and corrected for its size", "program": "VASP 6.6.1, with our DFT code for the band gap and the permittivities, and pydefect 0.10.1 for the correction"}, "notes": ["Charges from +1 to −1 were calculated, in a supercell of 56 atoms whose images lie 10.0 Å apart. There, at one mean-value k-point, away from Γ, VASP relaxed nine defect structures with PBEsol, and then, with r²SCAN, the best at each charge that the defect held. A relaxation stops, often at its first step in the second functional, once it is predicted to gain under 4 meV more in the first or 8 meV in the second, and that gain is counted. One that runs out of steps may have up to 50 meV left. The size correction (after Kumagai and Oba) uses a static permittivity of 15.0 to 19.7 by axis. Of two sites it is on the one that is lowest at a charge of −1, by 0.31 eV in PBEsol. Its other charges were started only there, and on another site its levels may differ.", "Only the nearest neighbours are listed, so longer bonds may be left out.", "The remaining notes are on the crystal's structure and ground state.", "The gap in r²SCAN is typically 20 to 30% too narrow, by our tests."], "caution": "Some of these results are doubtful; see the notes after them.", "structure": {"cell": {"a": 15.88, "b": 4.091, "c": 10.07, "beta": 97.78}, "sites": [["La", "4i", 0.0447, 0, 0.2696], ["La", "4i", 0.2014, 0, 0.6706], ["La", "4i", 0.3854, 0, 0.0481], ["O", "4i", 0.4663, 0, 0.8565], ["N", "4i", 0.1013, 0, 0.8105], ["S", "4i", 0.2108, 0, 0.1552], ["S", "4i", 0.369, 0, 0.5235]], "relaxed_in": "r²SCAN", "starting_structure": "a calculated one, made by putting other elements into a structure from the Materials Project or the Crystallography Open Database and relaxing it with the learned potential PET-OMat"}, "values": {"host_band_gap_eV": 2.93, "stable_charges": [0, -1], "transition_levels": [{"charges": "0/-1", "above_valence_band_eV": 0.91, "below_conduction_band_eV": 2.02}]}, "ground_state": {"method": "r²SCAN", "program": "our DFT code", "energy_above_hull_meV_per_atom": 4, "magnetic_order": "none"}, "notes_on_the_results": {"notes": ["VASP then ran HSE06 on three of the defect's structures and on the perfect cell, with the atoms held. Those are the states that were stable in r²SCAN or might become so, and the hybrid hasn't tested any other charge. The valence-band top is the perfect cell's highest level, moved by r²SCAN's step from its k-point to the true top, and the gap of 2.9 eV is HSE06's by our DFT code.", "As the Fermi level rises through the gap, the defect's charge goes from 0 to −1. (0/−1) lies 0.91 eV above the valence-band top and 2.02 eV below the conduction-band bottom. No positive state was found to be stable in the gap.", "Counting from the valence-band top, the study from r²SCAN's energies, in the same gap, has (+1/0) at 0.06 eV; (0/−1) at 0.94 eV. Not all of that study's levels are settled.", "At a charge of −1, it has 4 La at 2.36 to 3.28 Å and 2 O at 3.51 Å, where S had 6 La at 2.92 to 3.14 Å and 2 O at 3.47 Å (of which 2 La are now 3.52 Å away), and lies 0.5 Å off the site. At a charge of 0, with one unpaired electron and 76% of the atoms' spin on one N, it has 3 La at 2.51 to 2.59 Å and 2 O at 3.41 Å, where S had 6 La at 2.92 to 3.14 Å and 2 O at 3.47 Å (of which 3 La are now 3.38 to 3.42 Å away), and lies 0.4 Å off the site.", "Much of the conduction-band bottom lies on La, whose 4f levels r²SCAN misplaces, so the defect's levels are less sure than usual.", "HSE06 often makes so wide a gap too narrow, by a few tenths of an eV or, in the widest, by over 2 eV, so levels may lie further from one edge or both than is given, and one just inside the true gap may be missed."], "on_the_method": {"known_error": "This sort of defect wasn't checked systematically, but donors' levels deeper than 0.1 eV were 0.3 eV from measured ones on average, and anion vacancies' 0.5 eV."}}, "run_times": {"this_property": ["Our DFT code, r²SCAN single point (14 atoms, 36 k-points): 15 s on 4 vCPUs (Intel Xeon).", "Our DFT code, HSE06 single point with band energies (14 atoms, 36 k-points, bands at 3 k-points): 3.4 min on 16 vCPUs (Intel Xeon).", "Our DFT code, r²SCAN single point with band energies (14 atoms, 60 k-points, bands at 4 k-points): 25 s on 4 vCPUs (Intel Xeon).", "Our DFT code, r²SCAN DFPT Γ-point phonons, permittivity and Born charges with their ground state (14 atoms, 60 k-points, further k-points of its own for the field's response): 52 s on 16 vCPUs (AMD EPYC).", "pydefect, finite-size charge corrections, 11 runs: 2 to 3 s each on 4 vCPUs, summing to 23 s.", "Its runs, timed or not, include those on the perfect crystal, and the semilocal search for the defect's structures."]}}